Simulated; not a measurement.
{"formula": "HgNpGeI6", "space_group": "P312", "property": "band gap", "method": {"name": "HSE06, without phonons or spin–orbit coupling", "program": "dft", "known_error": "We have no test on such magnets, and in our tests on four magnetic dioxides of actinides HSE06 missed the measured gap by 0.3 eV on average."}, "notes": ["Whether the gap is direct is judged in the zone of the magnetic cell, which is twice as large as the crystal's primitive cell and folds its bands.", "Spin–orbit coupling, which is left out, splits a partly filled f shell, and may change this gap markedly.", "The remaining notes are on the crystal's structure and ground state.", "A partly filled 5f shell has several states in r²SCAN, and a calculation can end in one that is up to 0.1 eV per atom above the lowest, with another gap and another ranking of the magnetic orders.", "The ground state's moments on neptunium are the spins alone, without the orbital moments that spin–orbit coupling brings. The real moments on neptunium, and their order, may be quite different, or they may vanish.", "r²SCAN puts the filled 5f levels of neptunium too high and the empty ones too low, so the real gap may be much wider than r²SCAN's, as it was by 1.5 to 2 eV in our tests of three dioxides.", "r²SCAN+rVV10 can choose the wrong magnetic order, or give one to a crystal that really has none."], "caution": "The crystal's structure or ground state is in some doubt; see the notes after the results.", "values": {"band_gap_eV": 0.7, "gap_type": "indirect", "least_direct_gap_eV": 0.74, "band_gap_with_spin_orbit_eV": null}, "structure": {"cell": {"a": 7.63, "c": 7.777}, "sites": [["Hg", "1a", 0, 0, 0], ["Np", "1d", "1/3", "2/3", 0.5], ["Ge", "1f", "2/3", "1/3", 0.5], ["I", "6l", -0.002, 0.357, 0.7216]], "relaxed_in": "r²SCAN+rVV10", "starting_structure": "a calculated one from the Alexandria database"}, "ground_state": {"method": "r²SCAN+rVV10", "program": "dft", "energy_above_hull_meV_per_atom": 129, "band_gap_eV": 0.24, "band_gap_with_spin_orbit_eV": 0.24, "magnetic_order": "antiferromagnetic"}, "notes_on_the_results": {"notes": ["HSE06 with spin–orbit coupling isn't set up here for magnets. The change that the coupling makes in r²SCAN+rVV10 would leave a gap of 0.71 eV, but what it does to this partly filled shell there needn't hold in HSE06.", "The remaining notes are on the crystal's structure and ground state.", "The crystal's relaxation moved far from the starting structure.", "The crystal's strongest bonds, judged by their lengths, formed layers before its relaxation, and now form a three-dimensional network.", "The spins lie 7.6 Å or more apart and hardly couple, so they would be paramagnetic at all but the lowest temperatures.", "The ground state's band edges weren't searched for again with spin–orbit coupling, so its gap with that may be too wide."]}, "run_times": {"this_property": ["HSE06 single point with band energies, 3 runs (18 atoms, 8 k-points, spin-polarised): from 9.8 min to 16 min (both of those: bands at 4 k-points) on 32 vCPUs (Intel Xeon), summing to 37 min.", "PBEsol+U single point, 2 runs (18 atoms, 4 k-points, spin-polarised): 20 s to 2.1 min each on 4 vCPUs (AMD EPYC).", "PBEsol+U search for the lowest filling of the orbitals (18 atoms, 4 k-points, spin-polarised, light settings): 42 s on 4 vCPUs (AMD EPYC).", "Together these used 20 vCPU-hours."]}}